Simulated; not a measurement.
{"formula": "SmPtSi", "space_group": "I4_1md", "property": "orbital make-up of the electronic states", "method": {"name": "r²SCAN, with Löwdin's projections of the states", "program": "our DFT code", "known_error": "In our tests on 61 crystals, our DFT code and VASP agreed within 0.05 eV on a centre and 1 point on a share nine times in ten, but another choice of orbitals often changes a share by 10 to 60% of itself, and typically moves a centre by 0.1 eV, or by 0.3 for an early metal's d and 0.7 for a metal's p."}, "notes": ["Our DFT code projects the states on free atoms' orbitals, made orthogonal by Löwdin's method, and our own script averages over energy, so counts and shares are approximate.", "A shell's centre is the mean energy of the middle 80% of its filled states, over all its element's atoms, and its marks are the means around their 10% and 90% points. Its count includes its share of the bonds, so a formally empty shell has one too.", "Energies are from the Fermi level, and states are counted down to −12 eV, or −17 for Sm 5d and Si 3p. A shell may have gaps between its marks, so its centre is a mean and needn't be a level. Weight in a distant band can pull a mark far out, and the centre too.", "Densities of states are of both spins, and are converged to about 5%, except beside narrow peaks and in dips. Those at the Fermi level are averaged over about 0.1 eV, so beside a steep edge they take in its tail.", "The rest of the states lies in shells that aren't named, such as most elements' outer s, or in no orbital, as between the atoms. Most metals' empty p shells aren't projected on, so their neighbours' counts and shares take in part of that weight.", "The d shell of Sm is wide enough to take in part of the neighbours' states, so its weight in the filled states and at the Fermi level can be too high.", "These states are calculated without spin–orbit coupling, which would split Pt 5d.", "The remaining notes are on the crystal's structure and ground state.", "Sm is calculated as trivalent, with its 4f electrons held in the core, so their moment and levels are left out. Its PAW file is pslibrary's, regenerated with an added f projector that was set by agreement with VASP.", "The ground state's values with spin–orbit coupling are our DFT code's without it, plus the changes that VASP finds in r²SCAN, since our DFT code can't add it with our PAW files that hold 4f electrons in the core."], "structure": {"cell": {"a": 4.168, "c": 14.339}, "sites": [["Sm", "4a", 0, 0, 0], ["Pt", "4a", 0, 0, 0.4124], ["Si", "4a", 0, 0, 0.5803]], "relaxed_in": "r²SCAN", "starting_structure": "a calculated one from the Materials Project"}, "values": {"filled_shells": {"Sm 5d": {"electrons_per_atom": 2.0, "centre_eV": -2.68, "lower_mark_eV": -7.1, "upper_mark_eV": -0.3}, "Pt 5d": {"electrons_per_atom": 9.0, "centre_eV": -3.94, "lower_mark_eV": -5.4, "upper_mark_eV": -2.2}, "Si 3p": {"electrons_per_atom": 3.0, "centre_eV": -3.04, "lower_mark_eV": -5.7, "upper_mark_eV": -0.5}}, "states_at_the_fermi_level_per_eV_per_atom": 0.62, "mean_states_per_eV_per_atom_in_ranges_from_the_fermi_level": {"−1.5 to 0 eV": 0.61, "−0.3 to 0 eV": 0.6, "0 to 0.3 eV": 0.59, "0 to 1.5 eV": 0.55}, "shares_at_the_fermi_level_percent": {"Sm 5d": 41, "Si 3p": 31, "Pt 5d": 15, "the rest": 12}, "states_at_the_fermi_level_per_eV_per_atom_of_its_element": {"Sm 5d": 0.76, "Pt 5d": 0.28, "Si 3p": 0.58}}, "ground_state": {"method": "r²SCAN", "program": "our DFT code", "energy_above_hull_meV_per_atom": 0, "magnetic_order_without_4f_moments": "none"}, "notes_on_the_results": {"notes": ["Within 1.5 eV of the Fermi level the density of states, per eV and atom and averaged over about 0.1 eV, is highest (0.72) at −0.90 eV. It stays above half of that from −1.68 to +1.43 eV. Within 1.5 eV of the Fermi level it is lowest (0.29) at the upper end of that range."]}, "run_times": {"this_property": ["Our DFT code, r²SCAN single point with density of states (6 atoms, 9×9×9 k-mesh, 16×16×16 k-mesh for the density of states): 15 s on 16 vCPUs (AMD EPYC)."]}}